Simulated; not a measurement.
{"formula": "In2S3", "space_group": "C2/m", "property": "electric field gradients and quadrupole couplings", "method": {"name": "r²SCAN", "program": "dft", "known_error": "In our tests on 74 crystals, 83 quadrupole couplings of various elements lay typically 10% from the measured ones, and within 25% four times in five, though small ones can be far off."}, "notes": ["The gradients are for atoms at rest. Vzz is the tensor's principal value of largest size. A coupling is the size of eQVzz/h, for the isotope's tabulated quadrupole moment Q (Stone, IAEA, INDC(NDS)-0833, 2021). A site's number counts its element's sites in the structure's order.", "Spin–orbit coupling is left out, which can move the gradients at and beside In. In our tests it moved some heavy elements' by next to nothing, and Bi's in Bi₂Se₃ by over half.", "The remaining notes are on the crystal's structure and ground state.", "The gap in r²SCAN is typically 20 to 30% too narrow, by our tests."], "structure": {"cell": {"a": 6.575, "b": 11.39, "c": 6.594, "beta": 109.81}, "sites": [["In", "2a", 0, 0, 0], ["In", "2d", 0, 0.5, 0.5], ["In", "4g", 0, 0.3419, 0], ["S", "4i", 0.2615, 0, 0.7434], ["S", "8j", 0.2478, 0.3397, 0.7711]], "relaxed_in": "r²SCAN", "starting_structure": "a calculated one from the Alexandria database"}, "values": {"sites": {"In1": {"Vzz_1e21_V_per_m2": 17.1, "asymmetry": 0.01, "Vzz_axis": "towards a neighbouring S", "isotope": "115In", "quadrupole_coupling_size_MHz": 320, "highest_NQR_line_MHz": 53.3}, "In2": {"Vzz_1e21_V_per_m2": -5.5, "asymmetry": 0.27, "Vzz_axis": "towards a neighbouring S", "isotope": "115In", "quadrupole_coupling_size_MHz": 103, "highest_NQR_line_MHz": 17.0}, "In3": {"Vzz_1e21_V_per_m2": -7.76, "asymmetry": 0.19, "Vzz_axis": "towards a neighbouring S", "isotope": "115In", "quadrupole_coupling_size_MHz": 145, "highest_NQR_line_MHz": 24.1}, "S1": {"Vzz_1e21_V_per_m2": 5.46, "asymmetry": 0.36, "isotope": "33S", "quadrupole_coupling_size_MHz": 9.16, "highest_NQR_line_MHz": 4.68}, "S2": {"Vzz_1e21_V_per_m2": -2.92, "asymmetry": 0.73, "isotope": "33S", "quadrupole_coupling_size_MHz": 4.9, "highest_NQR_line_MHz": 2.66}}}, "ground_state": {"method": "r²SCAN", "program": "dft", "energy_above_hull_meV_per_atom": 32, "magnetic_order": "none"}, "notes_on_the_results": {"notes": ["By Löwdin's projections, In1's p orbital along the axis of Vzz holds 0.45 electrons, and the two across it 0.53 each on average; In2's p orbital along the axis of Vzz holds 0.51 electrons, and the two across it 0.49 each on average; In3's p orbital along the axis of Vzz holds 0.53 electrons, and the two across it 0.50 each on average. These counts move charge from anions to cations, so they compare only between sites with like neighbours, and to about 0.03 electron. In our tests an imbalance of under 0.2 electron followed the gradient poorly.", "The remaining notes are on the crystal's structure and ground state.", "The crystal lies 32 meV per atom above another structure of this formula, a measured one (COD 4000813) in space group I4_1/amd."]}, "run_times": {"this_property": ["r²SCAN single point with electric field gradients (10 atoms, 192 k-points): 32 s on 4 vCPUs (Intel Xeon).", "r²SCAN single point (10 atoms, 192 k-points): 38 s on 4 vCPUs (Intel Xeon).", "Together these used 4.7 vCPU-minutes."]}}